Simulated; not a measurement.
{"material": "W in Ti", "family": "solutes and basal stacking faults in ruthenium and titanium", "design": {"metal": "Ti", "solute": "W"}, "subject": "A solute's effect on the basal stacking fault I₂ of an hcp metal", "method": "The DFT code: r²SCAN with PAW at 420 eV and Gaussian smearing of 0.2 eV, extrapolated to none. Periodic stacks of six basal layers of four atoms, with and without the intrinsic fault I₂, have their atoms relaxed in a fixed cell, on a mesh of 17×17×6 k-points in Ru and 15×15×6 in Ti. A solute's volume comes from the stress in a crystal of 96 atoms, which the learned potential PET-OMat (for Ru) or PET-MAD (for Ti) relaxes first. V, Cr, Mn, Fe and Co are given a starting spin. If that potential finds that a rattle lowers any stack with the solute, all four start from its rattled minima, on a coarser mesh.", "check_against_measurements": {"summary": "No measured slope was found for any hcp metal, so the checks are on others. Five solutes' slopes in Cu and Ag were off by 60% of their size, and the ratio between two pure fcc metals' faults by about 30%. A sixth slope, of Mg in Al (Kritzinger 1967), whose measured change is within its own error, was missed by 36 mJ/m² for each at.%. The one hcp metal with a measured fault, Co, came out with the wrong sign (−75 mJ/m², against 27, Korner 1983), and so isn't offered.", "properties": {"slope of the stacking-fault energy": {"bar": "unchecked", "least_change_taken_as_resolved": "20 mJ/m² per at.%"}}}, "limits": "All is at 0 K. The solute takes the place of a metal atom and lies at random, so it doesn't gather at the fault, and whether it would dissolve or precipitate isn't tested. Each solute has six images of itself two bond lengths away in its layer, with their spins parallel, and the slope is that between 0 and 4.2 at.%. A solute with spin starts from one state in each cell, and no lower one is sought.", "values": [{"property": "volume that one dissolved atom adds", "value": -2.365, "unit": "Å³"}, {"property": "stacking-fault energy of the pure metal", "value": 349.498, "unit": "mJ/m²"}, {"property": "slope of the stacking-fault energy", "value": -23.674, "unit": "mJ/m² per at.%"}], "report": "Ti is hcp here, with a = 2.935 Å, c = 4.637 Å and a bulk modulus of 118 GPa.\nIn the grain, W (in place of one Ti, 12 neighbours at 2.85–2.90 Å and the next at 4.13) changes the volume by -2.36 Å³, or -14% of one Ti atom's. The learned potential PET-MAD relaxed that cell, and r²SCAN relaxed it further.\nAt 0 K, the intrinsic stacking fault of pure Ti costs 349.5 mJ/m². With W as a quarter of the first, second or third layer from the fault, it costs 161.0, 273.8 or 317.8. Their mean, 250.9, stands for a random solution of 4.2 at.%, at that solution's own volume, so each at.% changes the fault's energy by -23.67 mJ/m².", "cells": [{"cell": "clean grain", "k_mesh": [5, 5, 4], "energy_eV": -240419.26746947475, "stress_GPa": [[-0.0823, -0.0, 0.0], [-0.0, -0.0823, 0.0], [0.0, 0.0, -0.0944]], "total_site_moment_bohr_magnetons": 0.0, "start_made_by": "the ideal lattice", "start_angstrom": {"symbols": ["Ti", "Ti", "Ti", "Ti", "Ti", "Ti", "Ti", "Ti", "Ti", "Ti", "Ti", "Ti", "Ti", "Ti", "Ti", "Ti", "Ti", "Ti", "Ti", "Ti", "Ti", "Ti", "Ti", "Ti", "Ti", "Ti", "Ti", "Ti", "Ti", "Ti", "Ti", "Ti", "Ti", "Ti", "Ti", "Ti", "Ti", "Ti", "Ti", "Ti", "Ti", "Ti", "Ti", "Ti", "Ti", "Ti", "Ti", "Ti", "Ti", "Ti", "Ti", "Ti", "Ti", "Ti", "Ti", "Ti", "Ti", "Ti", "Ti", "Ti", "Ti", "Ti", "Ti", "Ti", "Ti", "Ti", "Ti", "Ti", "Ti", "Ti", "Ti", "Ti", "Ti", "Ti", "Ti", "Ti", "Ti", "Ti", "Ti", "Ti", "Ti", "Ti", "Ti", "Ti", "Ti", "Ti", "Ti", "Ti", "Ti", "Ti", "Ti", "Ti", "Ti", "Ti", "Ti", "Ti"], "cell": [[11.7404, 0.0, 0.0], [-5.8702, 10.167485, 0.0], [0.0, 0.0, 13.9107]], "positions": [[0.0, 0.0, 0.0], [0.0, 1.694581, 2.31845], [0.0, 0.0, 4.6369], [0.0, 1.694581, 6.95535], [0.0, 0.0, 9.2738], [0.0, 1.694581, 11.59225], [-1.46755, 2.541871, 0.0], [-1.46755, 4.236452, 2.31845], [-1.46755, 2.541871, 4.6369], [-1.46755, 4.236452, 6.95535], [-1.46755, 2.541871, 9.2738], [-1.46755, 4.236452, 11.59225], [-2.9351, 5.083742, 0.0], [-2.9351, 6.778323, 2.31845], [-2.9351, 5.083742, 4.6369], [-2.9351, 6.778323, 6.95535], [-2.9351, 5.083742, 9.2738], [-2.9351, 6.778323, 11.59225], [-4.40265, 7.625613, 0.0], [-4.40265, 9.320194, 2.31845], [-4.40265, 7.625613, 4.6369], [-4.40265, 9.320194, 6.95535], [-4.40265, 7.625613, 9.2738], [-4.40265, 9.320194, 11.59225], [2.9351, 0.0, 0.0], [2.9351, 1.694581, 2.31845], [2.9351, 0.0, 4.6369], [2.9351, 1.694581, 6.95535], [2.9351, 0.0, 9.2738], [2.9351, 1.694581, 11.59225], [1.46755, 2.541871, 0.0], [1.46755, 4.236452, 2.31845], [1.46755, 2.541871, 4.6369], [1.46755, 4.236452, 6.95535], [1.46755, 2.541871, 9.2738], [1.46755, 4.236452, 11.59225], [0.0, 5.083742, 0.0], [0.0, 6.778323, 2.31845], [0.0, 5.083742, 4.6369], [0.0, 6.778323, 6.95535], [0.0, 5.083742, 9.2738], [0.0, 6.778323, 11.59225], [-1.46755, 7.625613, 0.0], [-1.46755, 9.320194, 2.31845], [-1.46755, 7.625613, 4.6369], [-1.46755, 9.320194, 6.95535], [-1.46755, 7.625613, 9.2738], [-1.46755, 9.320194, 11.59225], [5.8702, 0.0, 0.0], [5.8702, 1.694581, 2.31845], [5.8702, 0.0, 4.6369], [5.8702, 1.694581, 6.95535], [5.8702, 0.0, 9.2738], [5.8702, 1.694581, 11.59225], [4.40265, 2.541871, 0.0], [4.40265, 4.236452, 2.31845], [4.40265, 2.541871, 4.6369], [4.40265, 4.236452, 6.95535], [4.40265, 2.541871, 9.2738], [4.40265, 4.236452, 11.59225], [2.9351, 5.083742, 0.0], [2.9351, 6.778323, 2.31845], [2.9351, 5.083742, 4.6369], [2.9351, 6.778323, 6.95535], [2.9351, 5.083742, 9.2738], [2.9351, 6.778323, 11.59225], [1.46755, 7.625613, 0.0], [1.46755, 9.320194, 2.31845], [1.46755, 7.625613, 4.6369], [1.46755, 9.320194, 6.95535], [1.46755, 7.625613, 9.2738], [1.46755, 9.320194, 11.59225], [8.8053, 0.0, 0.0], [8.8053, 1.694581, 2.31845], [8.8053, 0.0, 4.6369], [8.8053, 1.694581, 6.95535], [8.8053, 0.0, 9.2738], [8.8053, 1.694581, 11.59225], [7.33775, 2.541871, 0.0], [7.33775, 4.236452, 2.31845], [7.33775, 2.541871, 4.6369], [7.33775, 4.236452, 6.95535], [7.33775, 2.541871, 9.2738], [7.33775, 4.236452, 11.59225], [5.8702, 5.083742, 0.0], [5.8702, 6.778323, 2.31845], [5.8702, 5.083742, 4.6369], [5.8702, 6.778323, 6.95535], [5.8702, 5.083742, 9.2738], [5.8702, 6.778323, 11.59225], [4.40265, 7.625613, 0.0], [4.40265, 9.320194, 2.31845], [4.40265, 7.625613, 4.6369], [4.40265, 9.320194, 6.95535], [4.40265, 7.625613, 9.2738], [4.40265, 9.320194, 11.59225]]}, "relaxed_by_dft_angstrom": {"symbols": ["Ti", "Ti", "Ti", "Ti", "Ti", "Ti", "Ti", "Ti", "Ti", "Ti", "Ti", "Ti", "Ti", "Ti", "Ti", "Ti", "Ti", "Ti", "Ti", "Ti", "Ti", "Ti", "Ti", "Ti", "Ti", "Ti", "Ti", "Ti", "Ti", "Ti", "Ti", "Ti", "Ti", "Ti", "Ti", "Ti", "Ti", "Ti", "Ti", "Ti", "Ti", "Ti", "Ti", "Ti", "Ti", "Ti", "Ti", "Ti", "Ti", "Ti", "Ti", "Ti", "Ti", "Ti", "Ti", "Ti", "Ti", "Ti", "Ti", "Ti", "Ti", "Ti", "Ti", "Ti", "Ti", "Ti", "Ti", "Ti", "Ti", "Ti", "Ti", "Ti", "Ti", "Ti", "Ti", "Ti", "Ti", "Ti", "Ti", "Ti", "Ti", "Ti", "Ti", "Ti", "Ti", "Ti", "Ti", "Ti", "Ti", "Ti", "Ti", "Ti", "Ti", "Ti", "Ti", "Ti"], "cell": [[11.7404, 0.0, 0.0], [-5.8702, 10.167485, 0.0], [0.0, 0.0, 13.9107]], "positions": [[-0.0, -0.0, -0.0], [0.0, 1.694581, 2.31845], [-0.0, -0.0, 4.6369], [0.0, 1.694581, 6.95535], [-0.0, -0.0, 9.2738], [0.0, 1.694581, 11.59225], [-1.46755, 2.541871, -0.0], [-1.46755, 4.236452, 2.31845], [-1.46755, 2.541871, 4.6369], [-1.46755, 4.236452, 6.95535], [-1.46755, 2.541871, 9.2738], [-1.46755, 4.236452, 11.59225], [-2.9351, 5.083742, -0.0], [-2.9351, 6.778323, 2.31845], [-2.9351, 5.083742, 4.6369], [-2.9351, 6.778323, 6.95535], [-2.9351, 5.083742, 9.2738], [-2.9351, 6.778323, 11.59225], [-4.40265, 7.625613, -0.0], [-4.40265, 9.320194, 2.31845], [-4.40265, 7.625613, 4.6369], [-4.40265, 9.320194, 6.95535], [-4.40265, 7.625613, 9.2738], [-4.40265, 9.320194, 11.59225], [2.9351, -0.0, -0.0], [2.9351, 1.694581, 2.31845], [2.9351, -0.0, 4.6369], [2.9351, 1.694581, 6.95535], [2.9351, -0.0, 9.2738], [2.9351, 1.694581, 11.59225], [1.46755, 2.541871, -0.0], [1.46755, 4.236452, 2.31845], [1.46755, 2.541871, 4.6369], [1.46755, 4.236452, 6.95535], [1.46755, 2.541871, 9.2738], [1.46755, 4.236452, 11.59225], [-0.0, 5.083742, -0.0], [-0.0, 6.778323, 2.31845], [-0.0, 5.083742, 4.6369], [-0.0, 6.778323, 6.95535], [-0.0, 5.083742, 9.2738], [-0.0, 6.778323, 11.59225], [-1.46755, 7.625613, -0.0], [-1.46755, 9.320194, 2.31845], [-1.46755, 7.625613, 4.6369], [-1.46755, 9.320194, 6.95535], [-1.46755, 7.625613, 9.2738], [-1.46755, 9.320194, 11.59225], [5.8702, -0.0, -0.0], [5.8702, 1.694581, 2.31845], [5.8702, -0.0, 4.6369], [5.8702, 1.694581, 6.95535], [5.8702, -0.0, 9.2738], [5.8702, 1.694581, 11.59225], [4.40265, 2.541871, -0.0], [4.40265, 4.236452, 2.31845], [4.40265, 2.541871, 4.6369], [4.40265, 4.236452, 6.95535], [4.40265, 2.541871, 9.2738], [4.40265, 4.236452, 11.59225], [2.9351, 5.083742, -0.0], [2.9351, 6.778323, 2.31845], [2.9351, 5.083742, 4.6369], [2.9351, 6.778323, 6.95535], [2.9351, 5.083742, 9.2738], [2.9351, 6.778323, 11.59225], [1.46755, 7.625613, -0.0], [1.46755, 9.320194, 2.31845], [1.46755, 7.625613, 4.6369], [1.46755, 9.320194, 6.95535], [1.46755, 7.625613, 9.2738], [1.46755, 9.320194, 11.59225], [8.8053, -0.0, -0.0], [8.8053, 1.694581, 2.31845], [8.8053, -0.0, 4.6369], [8.8053, 1.694581, 6.95535], [8.8053, -0.0, 9.2738], [8.8053, 1.694581, 11.59225], [7.33775, 2.541871, -0.0], [7.33775, 4.236452, 2.31845], [7.33775, 2.541871, 4.6369], [7.33775, 4.236452, 6.95535], [7.33775, 2.541871, 9.2738], [7.33775, 4.236452, 11.59225], [5.8702, 5.083742, -0.0], [5.8702, 6.778323, 2.31845], [5.8702, 5.083742, 4.6369], [5.8702, 6.778323, 6.95535], [5.8702, 5.083742, 9.2738], [5.8702, 6.778323, 11.59225], [4.40265, 7.625613, -0.0], [4.40265, 9.320194, 2.31845], [4.40265, 7.625613, 4.6369], [4.40265, 9.320194, 6.95535], [4.40265, 7.625613, 9.2738], [4.40265, 9.320194, 11.59225]]}}, {"cell": "grain with one W", "site": "in place of one Ti, 12 neighbours at 2.85–2.90 Å and the next at 4.13", "energy_from_the_grain_eV": 0.0, "k_mesh": [5, 5, 4], "energy_eV": -248311.388171987, "stress_GPa": [[0.1524, -0.0, -0.0], [-0.0, 0.1524, -0.0], [-0.0, -0.0, -0.0618]], "total_site_moment_bohr_magnetons": 0.0, "start_made_by": "relaxation in the learned potential PET-MAD", "start_angstrom": {"symbols": ["W", "Ti", "Ti", "Ti", "Ti", "Ti", "Ti", "Ti", "Ti", "Ti", "Ti", "Ti", "Ti", "Ti", "Ti", "Ti", "Ti", "Ti", "Ti", "Ti", "Ti", "Ti", "Ti", "Ti", "Ti", "Ti", "Ti", "Ti", "Ti", "Ti", "Ti", "Ti", "Ti", "Ti", "Ti", "Ti", "Ti", "Ti", "Ti", "Ti", "Ti", "Ti", "Ti", "Ti", "Ti", "Ti", "Ti", "Ti", "Ti", "Ti", "Ti", "Ti", "Ti", "Ti", "Ti", "Ti", "Ti", "Ti", "Ti", "Ti", "Ti", "Ti", "Ti", "Ti", "Ti", "Ti", "Ti", "Ti", "Ti", "Ti", "Ti", "Ti", "Ti", "Ti", "Ti", "Ti", "Ti", "Ti", "Ti", "Ti", "Ti", "Ti", "Ti", "Ti", "Ti", "Ti", "Ti", "Ti", "Ti", "Ti", "Ti", "Ti", "Ti", "Ti", "Ti", "Ti"], "cell": [[11.7404, 0.0, 0.0], [-5.8702, 10.167485, 0.0], [0.0, 0.0, 13.9107]], "positions": [[0.000944, 0.003896, 0.004883], [0.000944, 1.674186, 2.314292], [0.000944, 0.003896, 4.657157], [0.000944, 1.707344, 6.960233], [0.000944, 0.003896, 9.263309], [0.000944, 1.674186, 11.606175], [-1.451582, 2.516706, 0.004883], [-1.462934, 4.237262, 2.320019], [-1.464343, 2.54544, 4.638018], [-1.469418, 4.239957, 6.960233], [-1.464343, 2.54544, 9.282448], [-1.462934, 4.237262, 11.600447], [-2.937838, 5.085512, 0.004883], [-2.934993, 6.786942, 2.320019], [-2.932828, 5.088405, 4.638339], [-2.935901, 6.779979, 6.960233], [-2.932828, 5.088405, 9.282128], [-2.934993, 6.786942, 11.600447], [-4.419362, 7.657052, 0.004883], [-4.422743, 9.336236, 2.314292], [-4.400858, 7.631633, 4.638018], [-4.394027, 9.319657, 6.960233], [-4.400858, 7.631633, 9.282448], [-4.422743, 9.336236, 11.606175], [2.903364, 0.005415, 0.004883], [2.952107, 1.707751, 2.327086], [2.934629, 0.0021, 4.638018], [2.930216, 1.695112, 6.960233], [2.934629, 0.0021, 9.282448], [2.952107, 1.707751, 11.59338], [1.45347, 2.516706, 0.004883], [1.464823, 4.237262, 2.320019], [1.466231, 2.54544, 4.638018], [1.471306, 4.239957, 6.960233], [1.466231, 2.54544, 9.282448], [1.464823, 4.237262, 11.600447], [0.000944, 5.088858, 0.004883], [0.000944, 6.782219, 2.322307], [0.000944, 5.086665, 4.642512], [0.000944, 6.782219, 6.960233], [0.000944, 5.086665, 9.277954], [0.000944, 6.782219, 11.59816], [-1.46555, 7.6289, 0.004883], [-1.471115, 9.322454, 2.320019], [-1.467449, 7.629996, 4.642512], [-1.465538, 9.326722, 6.960233], [-1.467449, 7.629996, 9.277954], [-1.471115, 9.322454, 11.600447], [5.871144, 0.008148, 0.004883], [5.871144, 1.701279, 2.325749], [5.871144, 0.002362, 4.638339], [5.871144, 1.696718, 6.960233], [5.871144, 0.002362, 9.282128], [5.871144, 1.701279, 11.594717], [4.399941, 2.543658, 0.004883], [4.406021, 4.238947, 2.325749], [4.40373, 2.545846, 4.646805], [4.40207, 4.241228, 6.960233], [4.40373, 2.545846, 9.273661], [4.406021, 4.238947, 11.594717], [2.939727, 5.085512, 0.004883], [2.936881, 6.786942, 2.320019], [2.934716, 5.088405, 4.638339], [2.937789, 6.779979, 6.960233], [2.934716, 5.088405, 9.282128], [2.936881, 6.786942, 11.600447], [1.467438, 7.6289, 0.004883], [1.473003, 9.322454, 2.320019], [1.469337, 7.629996, 4.642512], [1.467426, 9.326722, 6.960233], [1.469337, 7.629996, 9.277954], [1.473003, 9.322454, 11.600447], [8.838924, 0.005415, 0.004883], [8.790181, 1.707751, 2.327086], [8.807659, 0.0021, 4.638018], [8.812072, 1.695112, 6.960233], [8.807659, 0.0021, 9.282448], [8.790181, 1.707751, 11.59338], [7.342347, 2.543658, 0.004883], [7.336267, 4.238947, 2.325749], [7.338558, 2.545846, 4.646805], [7.340218, 4.241228, 6.960233], [7.338558, 2.545846, 9.273661], [7.336267, 4.238947, 11.594717], [5.871144, 5.091856, 0.004883], [5.871144, 6.763671, 2.327086], [5.871144, 5.087481, 4.646805], [5.871144, 6.788949, 6.960233], [5.871144, 5.087481, 9.273661], [5.871144, 6.763671, 11.59338], [4.42125, 7.657052, 0.004883], [4.424631, 9.336236, 2.314292], [4.402746, 7.631633, 4.638018], [4.395915, 9.319657, 6.960233], [4.402746, 7.631633, 9.282448], [4.424631, 9.336236, 11.606175]]}, "relaxed_by_dft_angstrom": {"symbols": ["W", "Ti", "Ti", "Ti", "Ti", "Ti", "Ti", "Ti", "Ti", "Ti", "Ti", "Ti", "Ti", "Ti", "Ti", "Ti", "Ti", "Ti", "Ti", "Ti", "Ti", "Ti", "Ti", "Ti", "Ti", "Ti", "Ti", "Ti", "Ti", "Ti", "Ti", "Ti", "Ti", "Ti", "Ti", "Ti", "Ti", "Ti", "Ti", "Ti", "Ti", "Ti", "Ti", "Ti", "Ti", "Ti", "Ti", "Ti", "Ti", "Ti", "Ti", "Ti", "Ti", "Ti", "Ti", "Ti", "Ti", "Ti", "Ti", "Ti", "Ti", "Ti", "Ti", "Ti", "Ti", "Ti", "Ti", "Ti", "Ti", "Ti", "Ti", "Ti", "Ti", "Ti", "Ti", "Ti", "Ti", "Ti", "Ti", "Ti", "Ti", "Ti", "Ti", "Ti", "Ti", "Ti", "Ti", "Ti", "Ti", "Ti", "Ti", "Ti", "Ti", "Ti", "Ti", "Ti"], "cell": [[11.7404, 0.0, 0.0], [-5.8702, 10.167485, 0.0], [0.0, 0.0, 13.9107]], "positions": [[0.000944, 0.003896, 0.004883], [0.000944, 1.663725, 2.32661], [0.000944, 0.003896, 4.656035], [0.000944, 1.716212, 6.960233], [0.000944, 0.003896, 9.264431], [0.000944, 1.663725, 11.593856], [-1.456933, 2.513863, 0.004883], [-1.461628, 4.236896, 2.313538], [-1.469594, 2.550001, 4.639809], [-1.470531, 4.240302, 6.960233], [-1.469594, 2.550001, 9.280657], [-1.461628, 4.236896, 11.606928], [-2.937911, 5.08547, 0.004883], [-2.934657, 6.788256, 2.313538], [-2.932668, 5.088497, 4.632943], [-2.936159, 6.778843, 6.960233], [-2.932668, 5.088497, 9.287523], [-2.934657, 6.788256, 11.606928], [-4.424499, 7.653839, 0.004883], [-4.431802, 9.341466, 2.32661], [-4.399534, 7.624805, 4.639809], [-4.386347, 9.315223, 6.960233], [-4.399534, 7.624805, 9.280657], [-4.431802, 9.341466, 11.593856], [2.903577, 0.011471, 0.004883], [2.955184, 1.709527, 2.330315], [2.941205, 0.004367, 4.639809], [2.925919, 1.692631, 6.960233], [2.941205, 0.004367, 9.280657], [2.955184, 1.709527, 11.590152], [1.458821, 2.513863, 0.004883], [1.463516, 4.236896, 2.313538], [1.471482, 2.550001, 4.639809], [1.472419, 4.240302, 6.960233], [1.471482, 2.550001, 9.280657], [1.463516, 4.236896, 11.606928], [0.000944, 5.079007, 0.004883], [0.000944, 6.782219, 2.319766], [0.000944, 5.088508, 4.640321], [0.000944, 6.782219, 6.960233], [0.000944, 5.088508, 9.280145], [0.000944, 6.782219, 11.6007], [-1.474081, 7.633825, 0.004883], [-1.472085, 9.321506, 2.313538], [-1.465853, 7.629075, 4.640321], [-1.464683, 9.327513, 6.960233], [-1.465853, 7.629075, 9.280145], [-1.472085, 9.321506, 11.606928], [5.871144, 0.008232, 0.004883], [5.871144, 1.701545, 2.32375], [5.871144, 0.002178, 4.632943], [5.871144, 1.693659, 6.960233], [5.871144, 0.002178, 9.287523], [5.871144, 1.701545, 11.596717], [4.397373, 2.542175, 0.004883], [4.406251, 4.238814, 2.32375], [4.405301, 2.546753, 4.648063], [4.399422, 4.242757, 6.960233], [4.405301, 2.546753, 9.272403], [4.406251, 4.238814, 11.596717], [2.939799, 5.08547, 0.004883], [2.936545, 6.788256, 2.313538], [2.934556, 5.088497, 4.632943], [2.938047, 6.778843, 6.960233], [2.934556, 5.088497, 9.287523], [2.936545, 6.788256, 11.606928], [1.475969, 7.633825, 0.004883], [1.473973, 9.321506, 2.313538], [1.467741, 7.629075, 4.640321], [1.466571, 9.327513, 6.960233], [1.467741, 7.629075, 9.280145], [1.473973, 9.321506, 11.606928], [8.838711, 0.011471, 0.004883], [8.787104, 1.709527, 2.330315], [8.801083, 0.004367, 4.639809], [8.816369, 1.692631, 6.960233], [8.801083, 0.004367, 9.280657], [8.787104, 1.709527, 11.590152], [7.344916, 2.542175, 0.004883], [7.336037, 4.238814, 2.32375], [7.336987, 2.546753, 4.648063], [7.342866, 4.242757, 6.960233], [7.336987, 2.546753, 9.272403], [7.336037, 4.238814, 11.596717], [5.871144, 5.094822, 0.004883], [5.871144, 6.760118, 2.330315], [5.871144, 5.085667, 4.648063], [5.871144, 6.793911, 6.960233], [5.871144, 5.085667, 9.272403], [5.871144, 6.760118, 11.590152], [4.426387, 7.653839, 0.004883], [4.43369, 9.341466, 2.32661], [4.401422, 7.624805, 4.639809], [4.388235, 9.315223, 6.960233], [4.401422, 7.624805, 9.280657], [4.43369, 9.341466, 11.593856]]}}, {"cell": "close-packed stack, pure, with no fault", "k_mesh": [15, 15, 6], "energy_eV": -60104.81700104462, "stress_GPa": [[-0.0911, -0.0, 0.0], [-0.0, -0.0911, 0.0], [0.0, 0.0, -0.0926]], "total_site_moment_bohr_magnetons": 0.0, "start_made_by": "the ideal lattice", "start_angstrom": {"symbols": ["Ti", "Ti", "Ti", "Ti", "Ti", "Ti", "Ti", "Ti", "Ti", "Ti", "Ti", "Ti", "Ti", "Ti", "Ti", "Ti", "Ti", "Ti", "Ti", "Ti", "Ti", "Ti", "Ti", "Ti"], "cell": [[5.87, 0.0, 0.0], [2.935, 5.083569, 0.0], [0.0, 0.0, 13.911]], "positions": [[0.0, 0.0, 0.0], [7.3375, 4.236308, 2.3185], [1.4675, 2.541785, 0.0], [5.87, 1.694523, 2.3185], [2.935, 0.0, 0.0], [4.4025, 4.236308, 2.3185], [4.4025, 2.541785, 0.0], [2.935, 1.694523, 2.3185], [0.0, 0.0, 4.637], [7.3375, 4.236308, 6.9555], [1.4675, 2.541785, 4.637], [5.87, 1.694523, 6.9555], [2.935, 0.0, 4.637], [4.4025, 4.236308, 6.9555], [4.4025, 2.541785, 4.637], [2.935, 1.694523, 6.9555], [0.0, 0.0, 9.274], [7.3375, 4.236308, 11.5925], [1.4675, 2.541785, 9.274], [5.87, 1.694523, 11.5925], [2.935, 0.0, 9.274], [4.4025, 4.236308, 11.5925], [4.4025, 2.541785, 9.274], [2.935, 1.694523, 11.5925]]}, "relaxed_by_dft_angstrom": {"symbols": ["Ti", "Ti", "Ti", "Ti", "Ti", "Ti", "Ti", "Ti", "Ti", "Ti", "Ti", "Ti", "Ti", "Ti", "Ti", "Ti", "Ti", "Ti", "Ti", "Ti", "Ti", "Ti", "Ti", "Ti"], "cell": [[5.87, 0.0, 0.0], [2.935, 5.083569, 0.0], [0.0, 0.0, 13.911]], "positions": [[-0.0, 0.0, 0.0], [7.3375, 4.236308, 2.3185], [1.4675, 2.541785, 0.0], [5.87, 1.694523, 2.3185], [2.935, 0.0, 0.0], [4.4025, 4.236308, 2.3185], [4.4025, 2.541785, 0.0], [2.935, 1.694523, 2.3185], [-0.0, 0.0, 4.637], [7.3375, 4.236308, 6.9555], [1.4675, 2.541785, 4.637], [5.87, 1.694523, 6.9555], [2.935, 0.0, 4.637], [4.4025, 4.236308, 6.9555], [4.4025, 2.541785, 4.637], [2.935, 1.694523, 6.9555], [-0.0, 0.0, 9.274], [7.3375, 4.236308, 11.5925], [1.4675, 2.541785, 9.274], [5.87, 1.694523, 11.5925], [2.935, 0.0, 9.274], [4.4025, 4.236308, 11.5925], [4.4025, 2.541785, 9.274], [2.935, 1.694523, 11.5925]]}}, {"cell": "close-packed stack, pure, with a fault", "k_mesh": [15, 15, 6], "energy_eV": -60104.166062664975, "stress_GPa": [[0.0061, 0.0, -0.0003], [0.0, 0.0061, 0.0002], [-0.0003, 0.0002, -1.2946]], "total_site_moment_bohr_magnetons": 0.0, "start_made_by": "the ideal lattice", "start_angstrom": {"symbols": ["Ti", "Ti", "Ti", "Ti", "Ti", "Ti", "Ti", "Ti", "Ti", "Ti", "Ti", "Ti", "Ti", "Ti", "Ti", "Ti", "Ti", "Ti", "Ti", "Ti", "Ti", "Ti", "Ti", "Ti"], "cell": [[5.87, 0.0, 0.0], [2.935, 5.083569, 0.0], [-1.4675, 0.847262, 13.911]], "positions": [[0.0, 0.0, 0.0], [7.3375, 4.236308, 2.3185], [1.4675, 2.541785, 0.0], [5.87, 1.694523, 2.3185], [2.935, 0.0, 0.0], [4.4025, 4.236308, 2.3185], [4.4025, 2.541785, 0.0], [2.935, 1.694523, 2.3185], [2.935, 5.083569, 4.637], [1.4675, 4.236308, 6.9555], [1.4675, 2.541785, 4.637], [-0.0, 1.694523, 6.9555], [5.87, 5.083569, 4.637], [4.4025, 4.236308, 6.9555], [4.4025, 2.541785, 4.637], [2.935, 1.694523, 6.9555], [2.935, 5.083569, 9.274], [1.4675, 4.236308, 11.5925], [1.4675, 2.541785, 9.274], [-0.0, 1.694523, 11.5925], [5.87, 5.083569, 9.274], [4.4025, 4.236308, 11.5925], [4.4025, 2.541785, 9.274], [2.935, 1.694523, 11.5925]]}, "relaxed_by_dft_angstrom": {"symbols": ["Ti", "Ti", "Ti", "Ti", "Ti", "Ti", "Ti", "Ti", "Ti", "Ti", "Ti", "Ti", "Ti", "Ti", "Ti", "Ti", "Ti", "Ti", "Ti", "Ti", "Ti", "Ti", "Ti", "Ti"], "cell": [[5.87, 0.0, 0.0], [2.935, 5.083569, 0.0], [-1.4675, 0.847262, 13.911]], "positions": [[0.000113, -6.5e-05, 0.008602], [7.337815, 4.236126, 2.331054], [1.467613, 2.541719, 0.008602], [5.870315, 1.694342, 2.331054], [2.935113, -6.5e-05, 0.008602], [4.402815, 4.236126, 2.331054], [4.402613, 2.541719, 0.008602], [2.935315, 1.694342, 2.331054], [2.935317, 5.083386, 4.650367], [1.467183, 4.236491, 6.942133], [1.467817, 2.541601, 4.650367], [-0.000317, 1.694707, 6.942133], [5.870317, 5.083386, 4.650367], [4.402183, 4.236491, 6.942133], [4.402817, 2.541601, 4.650367], [2.934683, 1.694707, 6.942133], [2.934685, 5.083751, 9.261446], [1.467387, 4.236373, 11.583898], [1.467185, 2.541966, 9.261446], [-0.000113, 1.694589, 11.583898], [5.869685, 5.083751, 9.261446], [4.402387, 4.236373, 11.583898], [4.402185, 2.541966, 9.261446], [2.934887, 1.694589, 11.583898]]}}, {"cell": "close-packed stack, one W, with no fault", "k_mesh": [15, 15, 6], "energy_eV": -67996.93975591313, "stress_GPa": [[0.3175, -0.0, 0.0], [-0.0, 0.3175, 0.0], [0.0, 0.0, -0.7007]], "total_site_moment_bohr_magnetons": 0.0, "start_made_by": "the ideal lattice", "start_angstrom": {"symbols": ["W", "Ti", "Ti", "Ti", "Ti", "Ti", "Ti", "Ti", "Ti", "Ti", "Ti", "Ti", "Ti", "Ti", "Ti", "Ti", "Ti", "Ti", "Ti", "Ti", "Ti", "Ti", "Ti", "Ti"], "cell": [[5.86, 0.0, 0.0], [2.93, 5.074909, 0.0], [0.0, 0.0, 13.884]], "positions": [[0.0, 0.0, 0.0], [7.325, 4.229091, 2.314], [1.465, 2.537454, 0.0], [5.86, 1.691636, 2.314], [2.93, 0.0, 0.0], [4.395, 4.229091, 2.314], [4.395, 2.537454, 0.0], [2.93, 1.691636, 2.314], [0.0, 0.0, 4.628], [7.325, 4.229091, 6.942], [1.465, 2.537454, 4.628], [5.86, 1.691636, 6.942], [2.93, 0.0, 4.628], [4.395, 4.229091, 6.942], [4.395, 2.537454, 4.628], [2.93, 1.691636, 6.942], [0.0, 0.0, 9.256], [7.325, 4.229091, 11.57], [1.465, 2.537454, 9.256], [5.86, 1.691636, 11.57], [2.93, 0.0, 9.256], [4.395, 4.229091, 11.57], [4.395, 2.537454, 9.256], [2.93, 1.691636, 11.57]]}, "relaxed_by_dft_angstrom": {"symbols": ["W", "Ti", "Ti", "Ti", "Ti", "Ti", "Ti", "Ti", "Ti", "Ti", "Ti", "Ti", "Ti", "Ti", "Ti", "Ti", "Ti", "Ti", "Ti", "Ti", "Ti", "Ti", "Ti", "Ti"], "cell": [[5.86, 0.0, 0.0], [2.93, 5.074909, 0.0], [0.0, 0.0, 13.884]], "positions": [[-0.0, -0.0, -0.0], [7.343047, 4.23951, 2.2983], [1.47825, 2.529804, -0.0], [5.86, 1.670797, 2.2983], [2.93, 0.0153, 0.0], [4.376953, 4.23951, 2.2983], [4.38175, 2.529804, 0.0], [2.93, 1.691636, 2.33264], [-0.0, -0.0, 4.620274], [7.322156, 4.227449, 6.942], [1.462299, 2.539014, 4.628323], [5.86, 1.69492, 6.942], [2.93, -0.003119, 4.628323], [4.397844, 4.227449, 6.942], [4.397701, 2.539014, 4.628323], [2.93, 1.691636, 6.942], [-0.0, -0.0, 9.263726], [7.343047, 4.23951, 11.5857], [1.462299, 2.539014, 9.255677], [5.86, 1.670797, 11.5857], [2.93, -0.003119, 9.255677], [4.376953, 4.23951, 11.5857], [4.397701, 2.539014, 9.255677], [2.93, 1.691636, 11.55136]]}}, {"cell": "close-packed stack, one W in layer 1 from a fault", "k_mesh": [15, 15, 6], "energy_eV": -67996.64098060063, "stress_GPa": [[0.2571, -0.0005, -0.0013], [-0.0005, 0.2565, 0.0008], [-0.0013, 0.0008, -1.28]], "total_site_moment_bohr_magnetons": 0.0, "start_made_by": "the ideal lattice", "start_angstrom": {"symbols": ["W", "Ti", "Ti", "Ti", "Ti", "Ti", "Ti", "Ti", "Ti", "Ti", "Ti", "Ti", "Ti", "Ti", "Ti", "Ti", "Ti", "Ti", "Ti", "Ti", "Ti", "Ti", "Ti", "Ti"], "cell": [[5.86, 0.0, 0.0], [2.93, 5.074909, 0.0], [-1.465, 0.845818, 13.884]], "positions": [[0.0, 0.0, 0.0], [7.325, 4.229091, 2.314], [1.465, 2.537454, 0.0], [5.86, 1.691636, 2.314], [2.93, 0.0, 0.0], [4.395, 4.229091, 2.314], [4.395, 2.537454, 0.0], [2.93, 1.691636, 2.314], [2.93, 5.074909, 4.628], [1.465, 4.229091, 6.942], [1.465, 2.537454, 4.628], [-0.0, 1.691636, 6.942], [5.86, 5.074909, 4.628], [4.395, 4.229091, 6.942], [4.395, 2.537454, 4.628], [2.93, 1.691636, 6.942], [2.93, 5.074909, 9.256], [1.465, 4.229091, 11.57], [1.465, 2.537454, 9.256], [-0.0, 1.691636, 11.57], [5.86, 5.074909, 9.256], [4.395, 4.229091, 11.57], [4.395, 2.537454, 9.256], [2.93, 1.691636, 11.57]]}, "relaxed_by_dft_angstrom": {"symbols": ["W", "Ti", "Ti", "Ti", "Ti", "Ti", "Ti", "Ti", "Ti", "Ti", "Ti", "Ti", "Ti", "Ti", "Ti", "Ti", "Ti", "Ti", "Ti", "Ti", "Ti", "Ti", "Ti", "Ti"], "cell": [[5.86, 0.0, 0.0], [2.93, 5.074909, 0.0], [-1.465, 0.845818, 13.884]], "positions": [[3.4e-05, -1.9e-05, -0.001237], [7.344741, 4.240182, 2.303228], [1.464851, 2.537541, 0.010328], [5.860265, 1.668994, 2.303228], [2.930177, -0.000328, 0.009966], [4.375323, 4.240451, 2.303465], [4.395373, 2.537465, 0.009966], [2.929762, 1.691773, 2.327034], [2.930342, 5.074711, 4.626379], [1.463492, 4.228419, 6.930383], [1.463354, 2.538405, 4.634041], [-0.000173, 1.693278, 6.930383], [5.859871, 5.073078, 4.631371], [4.396477, 4.228238, 6.927964], [4.396521, 2.538482, 4.631371], [2.930169, 1.691539, 6.930954], [2.925731, 5.077374, 9.246258], [1.465457, 4.226295, 11.589368], [1.465236, 2.537318, 9.260441], [0.002649, 1.692638, 11.589368], [5.864068, 5.07757, 9.25062], [4.394315, 4.229486, 11.554909], [4.39473, 2.532601, 9.25062], [2.927238, 1.69323, 11.58959]]}}, {"cell": "close-packed stack, one W in layer 2 from a fault", "k_mesh": [15, 15, 6], "energy_eV": -67996.43155023475, "stress_GPa": [[0.5246, -0.0028, -0.0007], [-0.0028, 0.5213, 0.0004], [-0.0007, 0.0004, -1.8438]], "total_site_moment_bohr_magnetons": 0.0, "start_made_by": "the ideal lattice", "start_angstrom": {"symbols": ["Ti", "W", "Ti", "Ti", "Ti", "Ti", "Ti", "Ti", "Ti", "Ti", "Ti", "Ti", "Ti", "Ti", "Ti", "Ti", "Ti", "Ti", "Ti", "Ti", "Ti", "Ti", "Ti", "Ti"], "cell": [[5.86, 0.0, 0.0], [2.93, 5.074909, 0.0], [-1.465, 0.845818, 13.884]], "positions": [[0.0, 0.0, 0.0], [7.325, 4.229091, 2.314], [1.465, 2.537454, 0.0], [5.86, 1.691636, 2.314], [2.93, 0.0, 0.0], [4.395, 4.229091, 2.314], [4.395, 2.537454, 0.0], [2.93, 1.691636, 2.314], [2.93, 5.074909, 4.628], [1.465, 4.229091, 6.942], [1.465, 2.537454, 4.628], [-0.0, 1.691636, 6.942], [5.86, 5.074909, 4.628], [4.395, 4.229091, 6.942], [4.395, 2.537454, 4.628], [2.93, 1.691636, 6.942], [2.93, 5.074909, 9.256], [1.465, 4.229091, 11.57], [1.465, 2.537454, 9.256], [-0.0, 1.691636, 11.57], [5.86, 5.074909, 9.256], [4.395, 4.229091, 11.57], [4.395, 2.537454, 9.256], [2.93, 1.691636, 11.57]]}, "relaxed_by_dft_angstrom": {"symbols": ["Ti", "W", "Ti", "Ti", "Ti", "Ti", "Ti", "Ti", "Ti", "Ti", "Ti", "Ti", "Ti", "Ti", "Ti", "Ti", "Ti", "Ti", "Ti", "Ti", "Ti", "Ti", "Ti", "Ti"], "cell": [[5.86, 0.0, 0.0], [2.93, 5.074909, 0.0], [-1.465, 0.845818, 13.884]], "positions": [[0.001577, 0.001084, 0.023637], [7.325637, 4.228723, 2.330541], [1.46485, 2.535547, 0.023637], [5.851539, 1.696521, 2.325196], [2.927511, 0.001437, 0.024068], [4.394955, 4.219084, 2.324976], [4.394593, 2.537689, -0.013569], [2.938643, 1.696679, 2.324976], [2.912953, 5.065451, 4.626325], [1.465563, 4.228766, 6.923875], [1.464667, 2.556946, 4.626325], [0.001492, 1.690775, 6.933175], [5.876847, 5.065182, 4.625828], [4.394509, 4.230756, 6.929559], [4.394656, 2.537653, 4.651522], [2.928312, 1.691228, 6.929559], [2.932739, 5.078135, 9.242827], [1.464928, 4.229132, 11.55677], [1.463576, 2.533469, 9.242827], [0.000647, 1.691263, 11.576128], [5.857184, 5.076535, 9.238588], [4.396221, 4.22977, 11.563359], [4.396378, 2.536659, 9.246513], [2.930022, 1.69024, 11.563359]]}}, {"cell": "close-packed stack, one W in layer 3 from a fault", "k_mesh": [15, 15, 6], "energy_eV": -67996.34985767552, "stress_GPa": [[0.4913, 0.0099, 0.0021], [0.0099, 0.5028, -0.0012], [0.0021, -0.0012, -1.9394]], "total_site_moment_bohr_magnetons": 0.0, "start_made_by": "the ideal lattice", "start_angstrom": {"symbols": ["Ti", "Ti", "Ti", "Ti", "Ti", "Ti", "Ti", "Ti", "W", "Ti", "Ti", "Ti", "Ti", "Ti", "Ti", "Ti", "Ti", "Ti", "Ti", "Ti", "Ti", "Ti", "Ti", "Ti"], "cell": [[5.86, 0.0, 0.0], [2.93, 5.074909, 0.0], [-1.465, 0.845818, 13.884]], "positions": [[0.0, 0.0, 0.0], [7.325, 4.229091, 2.314], [1.465, 2.537454, 0.0], [5.86, 1.691636, 2.314], [2.93, 0.0, 0.0], [4.395, 4.229091, 2.314], [4.395, 2.537454, 0.0], [2.93, 1.691636, 2.314], [2.93, 5.074909, 4.628], [1.465, 4.229091, 6.942], [1.465, 2.537454, 4.628], [-0.0, 1.691636, 6.942], [5.86, 5.074909, 4.628], [4.395, 4.229091, 6.942], [4.395, 2.537454, 4.628], [2.93, 1.691636, 6.942], [2.93, 5.074909, 9.256], [1.465, 4.229091, 11.57], [1.465, 2.537454, 9.256], [-0.0, 1.691636, 11.57], [5.86, 5.074909, 9.256], [4.395, 4.229091, 11.57], [4.395, 2.537454, 9.256], [2.93, 1.691636, 11.57]]}, "relaxed_by_dft_angstrom": {"symbols": ["Ti", "Ti", "Ti", "Ti", "Ti", "Ti", "Ti", "Ti", "W", "Ti", "Ti", "Ti", "Ti", "Ti", "Ti", "Ti", "Ti", "Ti", "Ti", "Ti", "Ti", "Ti", "Ti", "Ti"], "cell": [[5.86, 0.0, 0.0], [2.93, 5.074909, 0.0], [-1.465, 0.845818, 13.884]], "positions": [[-1.8e-05, 1.1e-05, 0.018202], [7.342135, 4.240079, 2.341613], [1.458952, 2.540946, 0.00423], [5.859052, 1.671303, 2.341613], [2.92994, -0.006582, 0.002847], [4.377857, 4.238988, 2.340703], [4.40067, 2.540798, 0.002847], [2.929679, 1.691822, 2.310714], [2.93252, 5.073454, 4.640545], [1.480024, 4.238187, 6.919575], [1.476824, 2.530628, 4.635892], [-0.000366, 1.674077, 6.919575], [5.860797, 5.088069, 4.635786], [4.380099, 4.237693, 6.920107], [4.384002, 2.530184, 4.635786], [2.929115, 1.692147, 6.945071], [2.929287, 5.075321, 9.237102], [1.462037, 4.225835, 11.564254], [1.462478, 2.538911, 9.245415], [0.001338, 1.69583, 11.564254], [5.860509, 5.073316, 9.243951], [4.397978, 4.227371, 11.562511], [4.396633, 2.53781, 9.243951], [2.92846, 1.692525, 11.563457]]}}], "run_times": ["r²SCAN lattice constants in the DFT code (2 atoms): 86 s on 16 vCPUs (Intel Xeon).", "r²SCAN equation of state in the DFT code (2 atoms): 23 s on 16 vCPUs (Intel Xeon).", "vibrations with the learned potential PET-MAD (96 atoms): 45 s on 16 vCPUs (AMD EPYC).", "search for sites, and vibrations, with the learned potential PET-MAD (96 atoms): 80 s on 16 vCPUs (AMD EPYC).", "r²SCAN relaxation, 4 runs (24 to 96 atoms): 23 to 308 s each on 16 vCPUs (AMD EPYC).", "r²SCAN relaxation, 4 runs (24 atoms): 194 to 325 s each on 60 vCPUs (AMD EPYC).", "search for states of lower symmetry with the learned potential PET-MAD (24 atoms): 33 s on 16 vCPUs (AMD EPYC)."]}